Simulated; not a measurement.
{"formula": "La3TiAs5", "space_group": "P6_3/mcm", "property": "plasma frequency and Fermi velocity", "method": {"name": "r²SCAN", "program": "The DFT code and BoltzTraP2 26.3.1", "known_error": "In our tests on 28 metals, its plasma frequencies missed the measured ones by 13% in the median and were mostly too high, most of all in the magnets Fe and FeSn, at 1.7 and 2.6 times the measured."}, "notes": ["BoltzTraP2 interpolated the bands from 126 irreducible k-points. The sums over the Fermi surface are at 300 K, without spin–orbit coupling. The plasma frequency is Drude's, unscreened. All electrons are taken to have one mean free path λ, which isn't calculated. Correlations that make electrons heavier are left out."], "values": {"plasma_frequency_eV": 3.31, "rms_fermi_velocity_1e5_m_per_s": 6.59, "resistivity_times_mean_free_path_1e-16_ohm_m2": 34.7, "lowest_plasma_frequency_eV": 1.75, "highest_plasma_frequency_eV": 5.18, "resistivity_times_mean_free_path_along_best_axis_1e-16_ohm_m2": 17.1, "resistivity_times_mean_free_path_along_worst_axis_1e-16_ohm_m2": 71.7}, "structure": {"cell": {"a": 9.021, "c": 5.969}, "sites": [["La", "6g", 0.3802, 0, 0.25], ["Ti", "2b", 0, 0, 0], ["As", "4d", "1/3", "2/3", 0], ["As", "6g", 0.7593, 0, 0.25]], "relaxed_in": "r²SCAN", "starting_structure": "a calculated one from the Open Quantum Materials Database"}, "ground_state": {"method": "r²SCAN", "program": "dft", "energy_above_hull_meV_per_atom": 23, "magnetic_order": "none"}, "notes_on_the_results": {"notes": ["The plasma frequency is 1.75 eV in the ab plane and 5.18 along c, with a root mean square of 3.31.", "The resistivity times λ is 71.7 × 10⁻¹⁶ Ω m² in the ab plane and 17.1 along c, with a harmonic mean of 34.7."]}, "run_times": {"this_property": ["r²SCAN single point with band energies, 5 runs (18 atoms, 175 k-points): from 10 s (bands at 25 k-points) to 45 s (bands at 320 k-points) on 16 vCPUs (AMD EPYC), summing to 2.4 min.", "BoltzTraP2, band interpolation and Boltzmann transport, 3 runs (18 atoms, 5 bands): from 4 s (25 irreducible k-points) to 4 s (126 irreducible k-points) on 4 vCPUs (Intel Xeon), summing to 12 s.", "Together these used 39 vCPU-minutes."]}}